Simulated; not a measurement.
{"formula": "Ta8Nb2Au", "space_group": "C2/m", "property": "electric field gradients and quadrupole couplings", "method": {"name": "r²SCAN", "program": "dft", "known_error": "These runs use's own PAW data, which differ from the ground state's."}, "notes": ["The gradients are for atoms at rest. Vzz is the tensor's principal value of largest size. A coupling is the size of eQVzz/h, for the isotope's tabulated quadrupole moment Q (Stone, IAEA, INDC(NDS)-0833, 2021). A site's number counts its element's sites in the structure's order.", "Spin–orbit coupling is left out, which can move the gradients at and beside Ta and Au. In our tests it moved some heavy elements' by next to nothing, and Bi's in Bi₂Se₃ by over half."], "caution": "Some of these results are doubtful; see the notes after them.", "structure": {"cell": {"a": 16.692, "b": 3.342, "c": 7.315, "beta": 105.28}, "sites": [["Ta", "4i", 0.0908, 0, 0.4533], ["Ta", "4i", 0.1827, 0, 0.909], ["Ta", "4i", 0.3608, 0, 0.8178], ["Ta", "4i", 0.4549, 0, 0.2795], ["Nb", "4i", 0.2741, 0, 0.3649], ["Au", "2a", 0, 0, 0]], "relaxed_in": "r²SCAN", "starting_structure": "a calculated one from the Alexandria database"}, "values": {"sites": {"Ta1": {"Vzz_1e21_V_per_m2": 18.1, "asymmetry": 0.11, "isotope": "181Ta", "quadrupole_coupling_size_MHz": 1386, "highest_NQR_line_MHz": 297}, "Ta2": {"Vzz_1e21_V_per_m2": 17.5, "asymmetry": 0.05, "isotope": "181Ta", "quadrupole_coupling_size_MHz": 1345, "highest_NQR_line_MHz": 288}, "Ta3": {"Vzz_1e21_V_per_m2": 7.76, "asymmetry": 0.89, "isotope": "181Ta", "quadrupole_coupling_size_MHz": 595, "highest_NQR_line_MHz": 117}, "Ta4": {"Vzz_1e21_V_per_m2": 6.05, "asymmetry": 0.72, "isotope": "181Ta", "quadrupole_coupling_size_MHz": 464, "highest_NQR_line_MHz": 94.0}, "Nb": {"Vzz_1e21_V_per_m2": -1.37, "asymmetry": 0.59, "isotope": "93Nb", "quadrupole_coupling_size_MHz": 10.6, "highest_NQR_line_MHz": 1.71}, "Au": {"Vzz_1e21_V_per_m2": 24.2, "asymmetry": 0.16, "Vzz_axis": "along b", "isotope": "197Au", "quadrupole_coupling_size_MHz": 320, "highest_NQR_line_MHz": 161}}}, "ground_state": {"method": "r²SCAN", "program": "dft", "energy_above_hull_meV_per_atom": 15, "magnetic_order": "none"}, "notes_on_the_results": {"notes": ["By Löwdin's projections in the DFT code, Au's d orbitals hold 9.42 electrons, and dxy + dx²−y² − (dxz + dyz)/2 − dz² is −0.04, with z along the axis of Vzz. These counts move charge from anions to cations, so they compare only between sites with like neighbours, and to about 0.03 electron. A positive imbalance makes Vzz more positive, but uneven p orbitals, which aren't counted, often outweigh it.", "The gradient at Au is less sure than the known error says. Those of linear gold(I) were 11 to 38% too small, and those of square-planar gold(III) up to 1.9 mm/s off, most of all where the measured one is near zero.", "At Ta1, Ta2, Ta3, Ta4 and Nb, a coarser mesh of k-points may change the gradient by up to a quarter, or by 0.04 × 10²¹ V/m² where it is small.", "Where the asymmetry is near 1, Vzz's sign and axis say little."]}, "run_times": {"this_property": ["r²SCAN single point with electric field gradients (11 atoms, 1,125 k-points): 86 s on 16 vCPUs (Intel Xeon).", "r²SCAN single point with electric field gradients on a coarser k-mesh as a check (11 atoms, 450 k-points): 86 s on 4 vCPUs (Intel Xeon).", "r²SCAN single point (11 atoms, 450 k-points): 17 s on 16 vCPUs (AMD EPYC).", "Together these used 33 vCPU-minutes."]}}